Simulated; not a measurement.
{"formula": "Ti2NbIn2", "space_group": "C2/m", "property": "altermagnetism and spin splitting", "method": {"name": "r²SCAN", "program": "dft", "known_error": "Its classing of a given order agreed with a second analysis for all 137 antiferromagnets in our tests, so it is as sure as the calculated order and structure."}, "notes": ["In the calculated order, spins are opposed in half of the Ti–Ti pairs at 2.90 Å and in all at 3.48 Å. The real crystal's pattern can be another."], "caution": "The crystal's structure or ground state is in some doubt; see the notes after the results.", "structure": {"cell": {"a": 10.286, "b": 3.476, "c": 7.233, "beta": 132.55}, "sites": [["Ti", "4i", 0.4025, 0, 0.6309], ["Nb", "2a", 0, 0, 0], ["In", "4i", 0.1927, 0, 0.7818]], "relaxed_in": "r²SCAN", "starting_structure": "a calculated one from the Alexandria database"}, "values": {"is_altermagnet": false, "largest_spin_moment_within_a_sphere_μB": 0.56}, "ground_state": {"method": "r²SCAN", "program": "dft", "energy_above_hull_meV_per_atom": 83, "magnetic_order": "antiferromagnetic"}, "notes_on_the_results": {"notes": ["It isn't an altermagnet, since a translation takes one spin's atoms to the other's, which makes the two spins' bands the same at every k-point. None of the orders that were searched is one.", "The remaining notes are on the crystal's structure and ground state.", "Only some starts reach its moments, and DFT often gives such a metal moments that the real one lacks, so this one's may not be real.", "In its magnetic order, a distortion strains the crystal by up to 0.4% and shifts atoms by up to 0.01 Å, which is averaged out in the structure that is given."]}}